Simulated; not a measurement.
{"formula": "Sr2Pt4In3Sb", "space_group": "P-4m2", "property": "optical response and colour of a metal", "method": {"name": "r²SCAN", "program": "dft", "known_error": "In our tests on 21 metals, its reflectance near 633 nm missed the measured one by 4 percentage points in the median, but by 19 to 28 in copper, TiN and AuAl₂, and in an earlier test by 38 in VN."}, "notes": ["The spectrum is that of independent particles, without local fields or spin–orbit coupling. The free electrons' damping isn't calculated, but taken as 0.1 eV. The transitions between bands are smeared by 0.1 eV, and their lifetimes, which would smooth peaks and dips, are left out.", "A reflectance is a flat surface's at normal incidence, and the colour is that of its mirror reflection in daylight. They and ε are means over polarisations. The film is free-standing and has that mean ε, and the sunlight is AM1.5G. The sphere is far smaller than the wavelength, and a value for a range is a mean over photon energy.", "The lowest plasmon is taken as the first energy at which ε₁ rises through zero with an ε₂ under 2, or under 5 if that zero is sharp. The strongest peak of energy loss can lie far higher. Over 8 eV ε₁ often grazes zero, so the plasmon can be many eV wide, and another zero could have counted. Its energy hasn't been tested against measurement."], "structure": {"cell": {"a": 4.761, "c": 10.339}, "sites": [["Sr", "2g", 0, 0.5, 0.2371], ["Pt", "1a", 0, 0, 0], ["Pt", "1b", 0.5, 0.5, 0], ["Pt", "2g", 0, 0.5, 0.6214], ["In", "1c", 0.5, 0.5, 0.5], ["In", "2g", 0, 0.5, 0.8787], ["Sb", "1d", 0, 0, 0.5]], "relaxed_in": "r²SCAN", "starting_structure": "a calculated one from the Alexandria database"}, "values": {"unscreened_plasma_energy_of_free_electrons_eV": 4.18, "least_unscreened_plasma_energy_over_polarisations_eV": 2.37, "polarisation_of_plasmon_and_onset": "across c", "lowest_plasmon_eV": 10.97, "interband_onset_eV": null, "reflectance_percent": {"450 nm": 54, "550 nm": 65, "633 nm": 69, "650 nm": 70}, "permittivity_at_633_nm": {"ε1": -12, "ε2": 13}, "interband_ε2": {"0.5 eV": 76, "0.75 eV": 39, "1 eV": 32, "1.25 eV": 35, "1.5 eV": 32, "2 eV": 13, "3 eV": 6.2, "5 eV": 6.1}, "plasmonic_quality_−ε1/ε2_at_633_nm": 0.88, "colour_CIELAB": {"L*": 84, "a*": 0, "b*": 10, "C*": 10}, "sunlight_absorbed_by_an_opaque_piece_percent": 35, "daylight_through_a_10_nm_film_percent": 35, "width_of_hyperbolic_range_eV": 0.0, "absorption_of_a_small_sphere_in_water_um2_per_um3": {"400 to 700 nm": 28, "700 to 1350 nm": 4.2}, "mean_interband_ε2_from_800_to_2500_nm": 39}, "ground_state": {"method": "r²SCAN", "program": "dft", "energy_above_hull_meV_per_atom": 48, "magnetic_order": "none"}, "notes_on_the_results": {"notes": ["The free electrons' plasma energy is 4.18 eV (4.8 across c and 2.4 along c). The plasmon is given for light polarised across c, where the crystal conducts best. That polarisation's ε₁ first rises through zero at 4.23 eV, but with an ε₂ of 4.7 that is too damped to count as a plasmon. With such a loss a zero counts only if its width is under a fifth of its energy, and this one's width is 4.18 eV. The lowest zero that is sharp, or has little loss, is the plasmon at 10.97 eV.", "Up to 8 eV, the mean ε₂ of the transitions between bands has a local peak of 7.3 at 5.4 eV. For light polarised across c, the ε₂ of the transitions between bands is already over 1 at 0.3 eV, the lowest energy that is looked at, so no onset is given. A clear window, in which it stays under 1 just above the plasmon, is looked for only where the plasmon lies under 5 eV.", "At 633 nm, depending on the polarisation, it reflects 72% across c and 63% along c, a contrast of 9 points.", "Between 0.5 and 5 eV, a small sphere of it in water absorbs with its most prominent peak at 4.00 eV, where its cross-section for each volume is 60 μm² per μm³ and ε is −0.81 + 4.8i for the polarisation that absorbs most. The sphere's plasmon needs ε₁ near −3.5 and a small ε₂.", "From 3.39 eV to 4.23 eV, ε₁ is negative for one polarisation and positive for another, and that is the widest of several such stretches. But to count as hyperbolic it has to be larger in size than ε₂ in both, and no such range is 0.05 eV wide. Within that stretch it comes nearest at 3.71 eV, where ε is −1.3 + 5.1i across c and 1.3 + 5.4i along c."]}, "run_times": {"this_property": ["r²SCAN single point with independent-particle optics (10 atoms, 294 k-points, 147-point k-mesh for the optics, 172 bands, k·p interpolation between the k-points): 2.1 min on 4 vCPUs (AMD EPYC)."]}}